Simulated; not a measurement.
{"step": "SiI3OC(CH3)(CHC(CH3)(O))* → SiI2OC(CH3)(CHC(CH3)(O))* + I*", "face": "CsCl-type RuSi(110)", "about": "Part of a network of reactions for the thermal atomic layer deposition of RuSi on itself. The slab was cut from the crystal at rev-vdW-DF2's lattice (a = 2.931 Å), and is 6.3 Å thick, with its lowest 50% of atoms held and Ru and Si outermost. In rev-vdW-DF2 it had the lowest surface energy of 8 endings of 5 low-index faces that aren't polar, each in its smallest cell, at chemical potentials midway between those of the film's equilibria with its two neighbouring solids. In rev-vdW-DF2's tests of this slab with Cl, CO and an adatom, a finer k-mesh than the energies' moved an energy of adsorption by up to 0.03 eV (1.5%), a wider cell (where the site was the same) by 0.02 eV (1.1%), and more held layers by 0.04 eV (2.2%), where the percentages are of those energies' mean size. The film is taken to be this form of the crystal, though it may grow in another, or be amorphous.", "method": "Plane-wave PAW DFT in our DFT code. rev-vdW-DF2 made the structures and vibrations, from starts that learned potentials proposed, and r²SCAN+rVV10, optB88-vdW and RPBE are single points on those structures. optB88-vdW is close kin to rev-vdW-DF2, so their agreement shows little, and RPBE has no dispersion, so it binds large fragments too weakly. A star marks what is adsorbed. Each fragment is alone in its cell on a clean face, where a film that grows is crowded and rough. Energies are electronic, with no zero-point energy unless they say so. The slab is Ru56Si56, with its lowest 56 atoms held, in a cell of 1.70 nm² by 25 Å, with a dipole correction. Its k-mesh is 2×2 shifted for structures and 3×3 for energies, which are extrapolated from a Gaussian smearing of 0.2 eV. Each energy had a search for lower electronic states. rev-vdW-DF2's also tested for a magnet, and the other methods have spin only where it found one. Wavenumbers are with the slab held still, so by the reduced mass the stretch of a bond to one of its atoms is too low, by up to about half where that atom is much the lighter. Reactants and products are each at their lowest found, and apart, from runs that aren't among those timed here. For a metal complex that any cycle doses, a whole silane, H2, O2, O3 and N2O, that is only among the forms in which it lands from the gas. Free molecules and solids were relaxed in rev-vdW-DF2 too, in cells and meshes of their own, and each method has one cutoff for them and the slab. Atoms count as bonded within 1.22 times the sum of their covalent radii plus 0.1 Å, and hollows of different stacking aren't told apart.", "search": "The learned potential PET-MAD began 18 scans and 40 guesses with the bonds half made, and refined the lowest, which it also tried at 24 other places. Another learned potential climbed from 32 copies of the lowest tops. DFT tried 3 of the lowest paths, and a lower one may exist. Moves between sites and conformers are taken to be faster than the step. One calculator jumped between all these structures, which is the likely cause of any warning on its trajectory's energy.", "known_errors": ["Against 15 barriers of small molecules on Ru, Rh, Ir and NiAl, derived from measurements (three are those of functionals that match molecular beams, one of them RPBE), the mean absolute error was 0.41 eV (46% of the mean size) in rev-vdW-DF2, 0.50 (55%) in r²SCAN+rVV10, 0.35 (39%) in optB88-vdW and 0.16 (18%) in RPBE. On average rev-vdW-DF2 put the 7 from the gas 0.56 eV (77%) too low, the 5 splittings on the surface 0.29 eV (31%) too low and the 3 recombinations 0.28 eV (22%) too high. In rev-vdW-DF2, 29 differences between them of over 0.2 eV (0.87 on average) were 58% off, and 86% had the right sign. So rev-vdW-DF2 missed our pass mark (0.2 eV and 25%, with differences under 50% off and 85% right in sign). RPBE met it. Trends between faces are barely tested. No measured case had a halogen, a precursor or a large ligand, or was on Mo or a silicide.", "A random 162 steps were searched again on PET-MAD alone, about three times as hard and from another seed. In rev-vdW-DF2 its top was over 0.1 eV lower (about 14% of a typical barrier) in 24, and that much higher in 11. Only 10 of the lower ones were converged saddles that lead to the products, and those were at most 0.5 eV lower.", "As a test of the program alone, VASP made r²SCAN+rVV10 single points on the same structures for 1099 steps of smaller fragments without spin. Its barriers differed from our DFT code's by a mean 0.004 eV (0.6% of their mean size), and by at most 0.03."], "outcome": "The top is a saddle that was converged on DFT's forces, with a negative curvature along its mode. DFT relaxations from its two sides gave the structures before and after it. Those could stop at 0.05 eV/Å, so either may be a shelf and no true minimum.", "top_above_the_reactants_eV": {"rev-vdW-DF2": 0.13, "r²SCAN+rVV10": 0.17, "optB88-vdW": 0.2, "RPBE": 0.19, "range": "0.07 eV, 41% of their mean size (0.07 eV without RPBE)"}, "top_above_the_free_molecule_eV": {"rev-vdW-DF2": -1.59, "r²SCAN+rVV10": -1.59, "optB88-vdW": -1.55, "RPBE": 1.09, "range": "2.68 eV, 184% of their mean size (0.04 eV without RPBE)", "signs": "differ, but only by RPBE's"}, "reaction_energy_eV": {"rev-vdW-DF2": -1.85, "r²SCAN+rVV10": -2.01, "optB88-vdW": -1.72, "RPBE": -1.99, "range": "0.29 eV, 15% of their mean size (0.29 eV without RPBE)", "signs": "agree"}, "rates": {"about": "By transition-state theory, at kT/h over the highest in free energy of the top and the two sides, with no tunnelling, diffusion or count of equivalent paths. Where two fragments meet, a constant is per site, and is to be multiplied by both coverages. The adsorbate's atoms vibrate harmonically on a rigid slab, with imaginary modes and those under 50 cm⁻¹ raised to that, which understates the entropy of what is loosely bound.", "°C": [200, 300, 400], "forward": {"rev-vdW-DF2_zero_point_change_to_the_top_eV": -0.02, "rev-vdW-DF2_prefactor_over_the_top_at_300_°C_per_s": "3.0e+12", "log10_rate_constant_per_s": {"rev-vdW-DF2": [11.3, 11.5, 11.7], "r²SCAN+rVV10": [10.9, 11.1, 11.4], "optB88-vdW": [10.5, 10.9, 11.1], "RPBE": [10.6, 10.9, 11.2], "range": [0.8, 0.6, 0.6], "range_without_RPBE": [0.8, 0.6, 0.6]}}, "backward": {"rev-vdW-DF2_zero_point_change_to_the_top_eV": -0.01, "rev-vdW-DF2_prefactor_over_the_top_at_300_°C_per_s": "5.2e+11", "log10_rate_constant_per_s": {"rev-vdW-DF2": [-9.1, -5.5, -2.9], "r²SCAN+rVV10": [-11.3, -7.3, -4.5], "optB88-vdW": [-8.6, -5.0, -2.5], "RPBE": [-11.4, -7.4, -4.6], "range": [2.8, 2.4, 2.1], "range_without_RPBE": [2.7, 2.3, 2.0]}}, "from_the_gas": {"about": "Of an ideal gas that is trapped at every collision, and then either leaves or takes this step, on 15 sites a nm².", "collisions_per_site_and_s_at_10_Pa": [3600.0, 3300.0, 3000.0], "log10_chance_per_collision": {"rev-vdW-DF2": [0.0, 0.0, 0.0], "r²SCAN+rVV10": [0.0, 0.0, 0.0], "optB88-vdW": [0.0, 0.0, 0.0], "RPBE": [-19.6, -17.5, -16.0], "range": [19.6, 17.5, 16.0], "range_without_RPBE": [0.0, 0.0, 0.0]}}}, "in_rev-vdW-DF2": {"apart": {"SiI3OC(CH3)(CHC(CH3)(O))*": "O to 1 Si; C to 1 Ru (×2); I to 1 Ru (×2)", "SiI2OC(CH3)(CHC(CH3)(O))*": "O to 1 Ru; C to 1 Ru (×2); Si to 1 Ru; I to 1 Ru", "I*": "I to 2 Ru"}, "along_the_path": {"before": {"eV_against_the_top_on_the_structures_mesh": -0.04, "parting_Si15–I17_Å": 2.6, "bonded": "C to 1 Ru (×3); O to 1 Si; I to 1 Ru (×2)"}, "top": {"eV_against_the_top_on_the_structures_mesh": 0.0, "parting_Si15–I17_Å": 2.76, "bonded": "O to 1 Si; C to 1 Ru (×2); I to 1 Ru; I to 2 Ru"}, "after": {"eV_against_the_top_on_the_structures_mesh": -0.55, "parting_Si15–I17_Å": 3.46, "bonded": "O to 1 Si; C to 1 Ru (×2); Si to 1 Si; I to 1 Ru; I to 2 Ru and 1 Si"}}, "at_the_top": {"bonds_to_the_slab_Å": {"O6–Si(s)": [1.76], "C7–Ru(s)": [2.3], "C9–Ru(s)": [2.22], "I16–Ru(s)": [2.76], "I17–Ru(s)": [2.75, 3.02]}, "own_bonds_Å": {"C1–C5": 1.5, "C5–O6": 1.36, "C5–C7": 1.41, "C7–C9": 1.51, "C9–C10": 1.53, "C9–O14": 1.47, "O14–Si15": 1.61, "Si15–I16": 2.62, "Si15–I17": 2.76, "Si15–I18": 2.49}, "bader_charge_e": -0.94, "bader_charges_e": {"C1": 0.03, "C5": 0.51, "O6": -1.3, "C7": -0.1, "C9": 0.26, "C10": 0.02, "O14": -1.34, "Si15": 1.64, "I16": -0.23, "I17": -0.14, "I18": -0.42}, "work_function_eV": {"clean": 5.13, "with_it": 4.62}, "d_band_centre_of_the_bonded_atoms_when_clean_eV": -1.32, "largest_move_of_a_slab_atom_Å": 0.26, "wavenumbers_cm-1": "32i 24 28 32 42 56 63 92 98 101 109 123 180 215 231 238 244 276 286 305 310 344 358 437 462 500 588 611 660 824 857 910 938 988 992 1009 1034 1115 1166 1276 1351 1351 1406 1409 1413 1431 1459 2906 2920 2977 2980 3007 3020 3036", "structure_Å": "C1 0.00 0.00 3.08; H2 0.97 -0.34 2.68; H3 -0.12 -0.45 4.07; H4 0.00 1.09 3.18; C5 -1.14 -0.47 2.23; O6 -1.09 -1.78 1.89; C7 -2.37 0.22 2.15; H8 -2.38 1.19 2.66; C9 -3.69 -0.52 2.13; C10 -4.75 0.33 2.83; H11 -4.47 0.46 3.89; H12 -5.74 -0.14 2.79; H13 -4.84 1.33 2.37; O14 -3.53 -1.68 3.04; Si15 -4.20 -3.12 3.26; I16 -6.75 -3.10 2.66; I17 -2.60 -5.19 2.37; I18 -4.11 -3.54 5.71; Si(s) -1.65 -2.02 0.23; Ru(s) -1.70 0.70 0.01; Ru(s) -3.98 -1.03 -0.01; Ru(s) -6.50 -2.75 -0.07; Ru(s) -1.67 -4.49 -0.13; Ru(s) -4.06 -6.07 -0.13"}}, "notes": ["SiI3OC(CH3)(CHC(CH3)(O))* is taken as it lands from the gas, with no full bond from its Si to the slab. A form with one may be much lower, and may be the one in which it lands on another face.", "Whatever has over nine atoms other than H is in a wider cell than the rest. Each energy is taken against its own cell's clean slab.", "In RPBE the reactant lies above the free molecule at this structure, so that method's rates here mean little."], "doubts": ["Some of these results are doubtful; see the notes after them."], "notes_on_the_results": {"doubts": ["On PET-MAD the molecule broke as it landed in 26 of 112 tries, so it probably also has a faster way to split than this one."]}, "run_times": ["a search for a fragment's poses with the learned potential PET-MAD (130 atoms): 1,550 s on 16 vCPUs (AMD EPYC).", "a search for a step's saddles with the learned potential PET-MAD (130 atoms): 1,597 s on 16 vCPUs (AMD EPYC).", "rev-vdW-DF2 search for a saddle and its ends in our DFT code, with the learned potential PET-MAD choosing the steps (130 atoms): 3,107 s on 16 vCPUs (Intel Xeon).", "rev-vdW-DF2 relaxation of a slab in our DFT code (112 atoms): 51 s on 16 vCPUs (AMD EPYC).", "rev-vdW-DF2 single point on a slab in our DFT code, with a search for lower electronic states, 3 runs (112 to 130 atoms): 32 to 545 s each on 16 vCPUs (AMD EPYC, Intel Xeon).", "r²SCAN+rVV10 single point on a slab in our DFT code, with a search for lower electronic states, 2 runs (112 to 130 atoms): 232 to 1,199 s each on 16 vCPUs (AMD EPYC, Intel Xeon).", "optB88-vdW single point on a slab in our DFT code, with a search for lower electronic states, 2 runs (112 to 130 atoms): 64 to 362 s each on 16 vCPUs (AMD EPYC, Intel Xeon).", "RPBE single point on a slab in our DFT code, with a search for lower electronic states, 2 runs (112 to 130 atoms): 51 to 81 s each on 16 vCPUs (AMD EPYC).", "searches for saddles and their ends with a learned potential, and not DFT (130 atoms): 30 s on one shared H100.", "rev-vdW-DF2 force constants of an adsorbate by finite differences in our DFT code, 3 runs (130 atoms): 938 to 2,002 s each on 16 vCPUs (AMD EPYC, Intel Xeon)."]}